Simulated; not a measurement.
{"material": "Al0.67Sc0.33N with Si on 18.8% of the cation sites and compensating vacancies on 6.25% of the cation sites, stress-free", "wanted": "its permittivity, stiffness and piezoelectric constants", "series": ["Wurtzites with 9 Si on cation sites and 3 cation vacancies, in a cell of 48 formula units, stress-free: the host changes", "Al0.67Sc0.33N with 9 X on cation sites and 3 cation vacancies, in a cell of 48 formula units, stress-free: the element X changes", "Al0.67Sc0.33N with 3n Si on cation sites and n cation vacancies, in a cell of 48 formula units, stress-free: the number n changes"], "method": "Plane-wave PAW DFT in our DFT code, at 0 K, in a neutral periodic cell of 48 formula units, Al20Sc16Si9N48, with a smooth cutoff centred at 570 eV (510 in HSE06). Structures were searched with the learned potential PET-MAD, and relaxed on the forces of r²SCAN+rVV10. The cations are in one fixed quasi-random arrangement. Vacancies and guest anions are on the lowest sites that a search of the stress-free phase found. The cell's a and c are relaxed, and it keeps its hexagonal shape. Values in r²SCAN, PBEsol, LDA and HSE06 are each relaxed again in that functional, on its own lattice. Gaps are between the last filled and the first empty level on four k-points that include Γ, after a search for lower electronic states. Optical permittivities and Born charges are by perturbation theory, on k-points that our DFT code refines. The ions' harmonic response, the stiffness and the Berry phases are by finite differences on the k-point (¼, ¼, ¼), and in HSE06 on those four points.", "definitions": "Permittivities are relative and at fixed strain, stiffnesses are at fixed field, and piezoelectric constants are the proper ones. All are those of one domain, with no part from moving walls, hopping defects or a change of phase. Axis 3 is c, from a cation to the anion that it bonds along c, and the tensors are averaged about it. d33f = e33/C33 and e31f = e31 − e33·C13/C33 are a clamped film's, kt² = e33²/(e33² + ε₀·ε33·C33), and the sound speed is the longitudinal one at open circuit. The effective polar frequency is that at which one vibration with all the Born charges' strength would give the ions' part of the permittivity. The shifts are means along axis 3, for a field or a strain along it, and linearity is tested only there. Coordinations are Hoppe's effective ones.", "known_errors": ["Mean errors of r²SCAN+rVV10 against measurements at room temperature, with marks that were set beforehand: undoped wurtzites' stiffness, 5% on 15 values (mark 10%); undoped wurtzites' piezoelectric constants, 17% on 6 values (mark 20%); undoped wurtzites' static permittivity, 8% on 5 values (mark 15%); AlScN's stiffness, 5% on 14 values (mark 10%) and 8% on 6 changes with doping (mark 50%); AlScN's piezoelectric constants e, 10% on 11 values (mark 20%) and 22% on 2 changes with doping (mark 50%); AlScN's piezoelectric constants d, 13% on 7 values (mark 30%); d33 in wurtzite alloys other than AlScN, 57% on 4 values (mark 30%), which misses; their gain in d33, 37% on 6 changes with doping (mark 50%); AlN alloys' coupling, 36% on 7 values (mark 30%) and 65% on 2 changes with doping (mark 50%), which misses; AlN alloys' sound speed, 6% on 5 values (mark 7%) and 20% on 3 changes with doping (mark 50%); AlN alloys' static permittivity, 19% on 8 values (mark 20%); wurtzites' optical permittivity, 12% on 11 values (mark 10%) and 37% on 5 changes with doping (mark 50%), which misses.", "For AlN and its alloys alone, the sizes were off by these amounts: static permittivity −35 to +15% (9 values); constants e −13 to +24% (14 values); constants d −22 to +28% (9 values); coupling −4 to +94% (7 values); stiffness −16 to +14% (19 values); optical permittivity −6 to −3% (3 values).", "Most alloys' measured values are films' or resonators', and laboratories differ by up to about half, so that error may not all be the method's. Strained films, GaN's piezoelectric constants and hosts other than AlN, GaN and ZnO weren't checked against measurements.", "Against denser k-meshes, in three alloys, the semilocal permittivities, stiffnesses and e33 moved by 0.2% at most, and the shears' e by under 2%.", "In 8 polar cells VASP, along our DFT code's patterns of shifts, differed on average by 12.6% in the ions' part of ε33, 1.2% in e33 and 0.3% in C33.", "In 12 nitride alloys, the standard deviation between two or three quasi-random arrangements was 0 to 8% in e33, 1 to 12% in d33f and 0 to 5% in ε33."], "phases": {"wurtzite": {"static_permittivity_33": {"r²SCAN+rVV10": 14.95, "r²SCAN": 14.94, "HSE06": 15.11}, "static_permittivity_11": {"r²SCAN+rVV10": 10.0, "r²SCAN": 10.03, "HSE06": 9.73}, "optical_permittivity_33": {"r²SCAN+rVV10": 5.24, "r²SCAN": 5.21, "HSE06": 4.94}, "optical_permittivity_11": {"r²SCAN+rVV10": 5.08, "r²SCAN": 5.05, "HSE06": 4.79}, "e33_C_per_m2": {"r²SCAN+rVV10": 2.58, "r²SCAN": 2.48, "HSE06": 2.64}, "e31_C_per_m2": {"r²SCAN+rVV10": -0.67, "r²SCAN": -0.63, "HSE06": -0.67}, "e15_C_per_m2": {"r²SCAN+rVV10": -0.19, "r²SCAN": -0.18, "HSE06": -0.18}, "d33_pm_per_V": {"r²SCAN+rVV10": 22.7, "r²SCAN": 21.1, "HSE06": 23.9}, "d31_pm_per_V": {"r²SCAN+rVV10": -7.7, "r²SCAN": -7.1, "HSE06": -8.0}, "d15_pm_per_V": {"r²SCAN+rVV10": -1.9, "r²SCAN": -1.8, "HSE06": -1.7}, "d33f_pm_per_V": {"r²SCAN+rVV10": 13.25, "r²SCAN": 12.63, "HSE06": 13.85}, "e31f_C_per_m2": {"r²SCAN+rVV10": -2.24, "r²SCAN": -2.1, "HSE06": -2.32}, "thickness_coupling_kt2_percent": {"r²SCAN+rVV10": 20.5, "r²SCAN": 19.2, "HSE06": 21.4}, "C33_GPa": {"r²SCAN+rVV10": 195, "r²SCAN": 197, "HSE06": 190}, "C11_GPa": {"r²SCAN+rVV10": 291, "r²SCAN": 290, "HSE06": 294}, "C12_GPa": {"r²SCAN+rVV10": 145, "r²SCAN": 141, "HSE06": 143}, "C13_GPa": {"r²SCAN+rVV10": 119, "r²SCAN": 116, "HSE06": 119}, "C44_GPa": {"r²SCAN+rVV10": 102, "r²SCAN": 101, "HSE06": 104}, "sound_speed_along_c_km_per_s": {"r²SCAN+rVV10": 8.53, "r²SCAN": 8.53, "HSE06": 8.49}, "gap_eV": {"r²SCAN+rVV10": 2.4, "r²SCAN": 2.45, "HSE06": 3.32}, "lattice_constants_A": {"r²SCAN+rVV10": [3.262, 4.877], "r²SCAN": [3.265, 4.898], "HSE06": [3.264, 4.878]}, "no_value": {"PBEsol": "It had 1 of its 24 columns turn over. It ended with a mean buckling of 0.41 Å, 2 columns flat, and its atoms 0.20 Å rms sideways from their sites.", "LDA": "It had 1 of its 24 columns turn over. It ended with a mean buckling of 0.4 Å, 2 columns flat, and its atoms 0.20 Å rms sideways from their sites."}, "what_explains_them_in_r²SCAN+rVV10": {"c_over_a": 1.495, "mean_u": 0.4048, "least_and_most_buckling_of_a_column_A": [0.05, 0.67], "volume_per_cation_site_A3": 22.47, "density_g_per_cm3": 3.363, "by_element": {"Al": {"coordination": 3.9, "bond_A": 1.897, "bader_charge_e": 2.49, "born_charge_11_33_e": [2.67, 2.75], "shift_against_N_pm_per_MV_per_cm": 0.37, "shift_against_N_pm_per_percent_of_strain": 1.3}, "Sc": {"coordination": 4.0, "bond_A": 2.081, "bader_charge_e": 1.88, "born_charge_11_33_e": [3.08, 3.28], "shift_against_N_pm_per_MV_per_cm": 0.56, "shift_against_N_pm_per_percent_of_strain": 2.08}, "Si": {"coordination": 3.9, "bond_A": 1.767, "bader_charge_e": 3.15, "born_charge_11_33_e": [3.33, 3.49], "shift_against_N_pm_per_MV_per_cm": 0.27, "shift_against_N_pm_per_percent_of_strain": 0.62}, "N": {"coordination": 3.3, "bond_A": 1.892, "bader_charge_e": -2.26, "born_charge_11_33_e": [-2.76, -2.89]}}, "largest_shear_stress_that_the_held_shape_leaves_GPa": 1.0, "vacancies'_and_guest_anions'_sites": [{"what": "cation vacancy", "bonded_sites": ["N", "N", "N", "N"], "nearest_dopant_A": 3.1, "nearest_vacancy_A": 5.5}, {"what": "cation vacancy", "bonded_sites": ["N", "N", "N", "N"], "nearest_dopant_A": 3.1, "nearest_vacancy_A": 5.5}, {"what": "cation vacancy", "bonded_sites": ["N", "N", "N", "N"], "nearest_dopant_A": 3.1, "nearest_vacancy_A": 5.5}], "effective_polar_frequency_11_33_per_cm": [604, 449], "ions'_part_of_the_permittivity_33": {"linear": 9.71, "between fields of ±1 MV/cm": 9.72}, "with_the_ions_clamped": {"e33_C_per_m2": -0.46, "C33_GPa": 386}, "ions'_part_of_e33_C_per_m2": {"linear": 3.03, "between strains of ±0.5%": 3.04}}}}, "changes": {"from": "AlN with Sc on 33.3% of the cation sites, stress-free", "the wurtzite phase's static permittivity along c": {"r²SCAN+rVV10": 2.02, "r²SCAN": 2.05, "HSE06": 2.33, "methods_agree_on_the_sign": "yes"}, "the wurtzite phase's e33, in C/m²": {"r²SCAN+rVV10": 0.06, "r²SCAN": 0.07, "HSE06": 0.11, "methods_agree_on_the_sign": "yes"}, "the wurtzite phase's d33 with its plane clamped, in pm/V": {"r²SCAN+rVV10": 1.19, "r²SCAN": 1.31, "HSE06": 1.68, "methods_agree_on_the_sign": "yes"}, "the wurtzite phase's thickness coupling kt², in %": {"r²SCAN+rVV10": -0.5, "r²SCAN": -0.1, "HSE06": 0.0, "methods_agree_on_the_sign": "too close to tell"}, "the wurtzite phase's C33, in GPa": {"r²SCAN+rVV10": -14, "r²SCAN": -16, "HSE06": -18, "methods_agree_on_the_sign": "yes"}}, "r²SCAN+rVV10_structure_of_the_wurtzite_phase": {"cell_A": [[9.785, 0.0, 0.0], [0.0, 11.299, 0.0], [0.0, 0.0, 9.753]], "fractional_positions": {"Al": "0.0030 0.0141 0.0030; 0.1695 0.2418 0.0030; 0.0002 0.1640 0.2583; 0.9964 0.0088 0.5186; 0.9962 0.1729 0.7565; 0.1564 0.9257 0.2586; 0.9947 0.6559 0.7433; 0.1607 0.9215 0.7561; 0.3331 0.1710 0.2777; 0.5050 0.4058 0.2750; 0.3409 0.4977 0.0073; 0.5042 0.7439 0.9973; 0.5181 0.9203 0.2610; 0.5212 0.7504 0.5050; 0.5143 0.9109 0.7460; 0.8328 0.2453 0.0052; 0.6685 0.1603 0.2661; 0.8275 0.2483 0.5025; 0.8374 0.9232 0.2511; 0.6827 0.5043 0.5029", "Sc": "0.1581 0.4113 0.2401; 0.9922 0.4985 0.9844; 0.1568 0.7549 0.9987; 0.1532 0.7563 0.4931; 0.3421 0.9975 0.0041; 0.4987 0.2541 0.9807; 0.3356 0.9907 0.4853; 0.3289 0.1574 0.7179; 0.4980 0.4125 0.7053; 0.3394 0.6750 0.2418; 0.3176 0.5010 0.4816; 0.3318 0.6702 0.7437; 0.6785 0.9983 0.9874; 0.8332 0.4144 0.2538; 0.8336 0.7625 0.9767; 0.6774 0.6660 0.2428", "Si": "0.1494 0.2533 0.5063; 0.1553 0.4132 0.7600; 0.9887 0.6791 0.2623; 0.6807 0.9992 0.5170; 0.6672 0.1678 0.7524; 0.8288 0.4123 0.7567; 0.6511 0.4931 0.9972; 0.8293 0.7526 0.5143; 0.6781 0.6560 0.7517", "N": "0.9995 0.0064 0.2024; 0.1681 0.2307 0.1942; 0.9990 0.1749 0.4549; 0.1617 0.3904 0.4381; 0.0328 0.0263 0.6989; 0.1426 0.2713 0.6913; 0.9996 0.1804 0.9478; 0.1827 0.4072 0.9464; 0.9936 0.5345 0.1962; 0.1445 0.7558 0.2215; 0.9689 0.6866 0.4399; 0.1442 0.9274 0.4469; 0.9911 0.4802 0.7450; 0.1480 0.7537 0.7105; 0.9963 0.6652 0.9321; 0.1601 0.9294 0.9529; 0.3411 0.9967 0.2334; 0.5015 0.2443 0.2162; 0.2944 0.1679 0.4753; 0.5109 0.4431 0.4684; 0.3409 0.9689 0.7019; 0.5159 0.2413 0.7340; 0.3220 0.1659 0.9364; 0.5015 0.4350 0.9357; 0.3462 0.4918 0.2087; 0.5140 0.7651 0.1891; 0.3497 0.6886 0.4591; 0.5399 0.9123 0.4571; 0.2940 0.4928 0.6993; 0.5356 0.7379 0.6989; 0.3398 0.6615 0.9671; 0.5105 0.8960 0.9351; 0.6719 0.0009 0.2027; 0.8352 0.2373 0.1949; 0.7014 0.1366 0.4502; 0.8099 0.4010 0.4486; 0.6546 0.0206 0.6940; 0.8212 0.2576 0.7034; 0.6833 0.1715 0.9307; 0.7987 0.4109 0.9404; 0.6506 0.4904 0.1757; 0.8510 0.7610 0.1966; 0.6841 0.6723 0.4546; 0.8288 0.9100 0.4678; 0.6938 0.5049 0.6991; 0.8270 0.7222 0.6931; 0.6592 0.6444 0.9361; 0.8554 0.9296 0.9591"}}, "run_times": ["one phase's search with PET-MAD, and its r²SCAN+rVV10 relaxations in our DFT code, 2 runs (93 atoms): 562 to 2,149 s each on 8 vCPUs (AMD EPYC).", "r²SCAN+rVV10 relaxations and responses to fields and strains, for 1 phase, in our DFT code (93 atoms): 938 s on 16 vCPUs (AMD EPYC).", "the phases relaxed again in r²SCAN, in our DFT code, with steps from PET-MAD (93 atoms): 53 s on 8 vCPUs (AMD EPYC).", "r²SCAN relaxations and responses to fields and strains, for 1 phase, in our DFT code (93 atoms): 648 s on 16 vCPUs (AMD EPYC).", "the phases relaxed again in PBEsol, in our DFT code, with steps from PET-MAD (93 atoms): 104 s on 8 vCPUs (AMD EPYC).", "the phases relaxed again in LDA, in our DFT code, with steps from PET-MAD (93 atoms): 78 s on 8 vCPUs (AMD EPYC).", "HSE06 relaxations and responses to fields and strains, for 1 phase, in our DFT code (93 atoms): 141 s on one H200."]}